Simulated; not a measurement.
{"formula": "LiScO2", "space_group": "I4_1/amd", "property": "point defect", "of": {"defect": "interstitial Sc"}, "method": {"name": "HSE06 supercell at one k-point, with the atoms held where r²SCAN left them after a search in PBEsol, and corrected for its size", "program": "VASP 6.6.1, with our DFT code for the band gap and the permittivities, and pydefect 0.10.1 for the correction"}, "notes": ["Charges from +3 to −3 were calculated, in a supercell of 96 atoms whose images lie 10.0 Å apart. There, at one mean-value k-point, away from Γ, VASP relaxed 23 defect structures with PBEsol, and then, with r²SCAN, the best at each charge that the defect held. A relaxation stops, often at its first step in the second functional, once it is predicted to gain under 4 meV more in the first or 8 meV in the second, and that gain is counted. One that runs out of steps may have up to 50 meV left. The size correction (after Kumagai and Oba) uses a static permittivity of 17 to 35 by axis.", "Where Sc has a partly filled d or f shell, its levels are less sure, since its structures and spins come from semilocal functionals, and a hybrid too can misplace such a shell.", "The remaining notes are on the crystal's structure and ground state.", "The gap in r²SCAN is typically 20 to 30% too narrow, by our tests."], "caution": "Some of these results are doubtful; see the notes after them.", "values": {"host_band_gap_eV": 5.75, "stable_charges": [3, 2, 1, 0, -1], "transition_levels": [{"charges": "+3/+2", "above_valence_band_eV": 4.82, "below_conduction_band_eV": 0.94}, {"charges": "+2/+1", "above_valence_band_eV": 5.3, "below_conduction_band_eV": 0.46}, {"charges": "+1/0", "above_valence_band_eV": null, "below_conduction_band_eV": null}, {"charges": "0/-1", "above_valence_band_eV": null, "below_conduction_band_eV": null}]}, "structure": {"origin_choice": 2, "cell": {"a": 4.18, "c": 9.277}, "sites": [["Li", "4a", 0, 0.75, 0.125], ["Sc", "4b", 0, 0.25, 0.375], ["O", "8e", 0, 0.25, 0.1461]], "relaxed_in": "r²SCAN", "starting_structure": "a calculated one from the Materials Project"}, "ground_state": {"method": "r²SCAN", "program": "our DFT code", "energy_above_hull_meV_per_atom": 0, "magnetic_order": "none"}, "notes_on_the_results": {"notes": ["VASP then ran HSE06 on seven of the defect's structures and on the perfect cell, with the atoms held. Those are the states that were stable in r²SCAN or might become so, with any other spin that lay lowest in PBEsol but that neither of the two could hold, and the hybrid hasn't tested any other charge. The valence-band top is the perfect cell's highest level, moved by r²SCAN's step from its k-point to the true top, and the gap of 5.8 eV is HSE06's by our DFT code.", "A carrier that is widely spread in r²SCAN isn't shown to be localised in the hybrid. In so small a cell its exchange with itself and the size correction then make its level too deep, so that isn't settled.", "As the Fermi level rises through the gap, the defect's charge goes from +3 to +2, then +1, then 0, then −1. (+3/+2) lies 4.82 eV above the valence-band top and 0.94 eV below the conduction-band bottom. (+2/+1) lies 5.30 eV above the valence-band top and 0.46 eV below the conduction-band bottom. (+1/0) isn't settled, and came out 5.54 eV above the valence-band top and 0.22 eV below the conduction-band bottom. (0/−1) isn't settled, and came out 5.67 eV above the valence-band top and 0.08 eV below the conduction-band bottom.", "Counting from the valence-band top, the study from r²SCAN's energies, in the same gap, has (+3/+2) at 4.65 eV; (+2/+1) at 5.04 eV; (+1/0) at 5.65 eV. Not all of that study's levels are settled.", "At a charge of +3, it has 6 O at 2.06 to 2.33 Å, and one Li atom has moved 3.6 Å away from it. At a charge of +2, with one unpaired electron and 48% of the atoms' spin on one Sc, it has 6 O at 2.12 to 2.32 Å, and one Li atom has moved 3.7 Å away from it. At a charge of +1, with two unpaired electrons and 36% of the atoms' spin on one Sc, it has 5 O at 2.14 to 2.19 Å, and one Li atom has moved 3.2 Å away from it. At a charge of 0, with three unpaired electrons, it has 6 O at 2.18 to 2.36 Å, and one Li atom has moved 2.9 Å away from it. At a charge of −1, it has 6 O at 2.14 to 2.60 Å, and one Li atom has moved 2.8 Å away from it.", "Each charge's spin was chosen at a k-point that splits degenerate levels, and in PBEsol unless another came close there, so a higher one may be the true one. Only its likeliest places were calculated, so a lower one may have been missed. At a charge of +3, +2, +1, 0 and −1 it has pushed one Li so far that it may have taken that atom's site, and left that atom as the interstitial. The two may then cost less apart. Only the nearest neighbours are listed, so longer bonds may be left out.", "HSE06 often makes so wide a gap too narrow, by a few tenths of an eV or, in the widest, by over 2 eV, so levels may lie further from one edge or both than is given, and one just inside the true gap may be missed.", "The remaining notes are on the crystal's structure and ground state.", "Learned potentials relaxed some other structures of this formula and put them higher, and DFT didn't calculate them, so one may still be lower."], "on_the_method": {"known_error": "This sort of defect wasn't checked systematically, but donors' levels deeper than 0.1 eV were 0.3 eV from measured ones on average, and anion vacancies' 0.5 eV."}}, "run_times": {"this_property": ["Our DFT code, r²SCAN single point (8 atoms, 128 k-points): 4 s on 4 vCPUs (Intel Xeon 6975P-C).", "Our DFT code, HSE06 single point with band energies (8 atoms, 75 k-points, bands at 2 k-points): 14 s on 16 vCPUs (Intel Xeon).", "Our DFT code, r²SCAN single point with band energies (8 atoms, 245 k-points, bands at 4 k-points): 10 s on 4 vCPUs (Intel Xeon).", "Our DFT code, r²SCAN DFPT Γ-point phonons, permittivity and Born charges with their ground state (8 atoms, 128 k-points, further k-points of its own for the field's response): 22 s on 4 vCPUs (AMD EPYC).", "pydefect, finite-size charge corrections, 31 runs: 2 to 4 s each on 4 vCPUs (AMD EPYC), summing to 87 s.", "Its runs, timed or not, include those on the perfect crystal, and the semilocal search for the defect's structures."]}}